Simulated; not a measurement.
{"material": "amorphous Zr₄₁Ca₂₇Hf₂₃Cu₉", "nominal_atomic_percent": {"Ca": 27.0, "Cu": 9.0, "Hf": 23.0, "Zr": 41.0}, "how_its_cells_were_made": "The learned potential PET-MAD-S 1.6 cooled 6 melts of about 100 atoms (starting temperature 2400 to 2700 K) at 27 to 30 K/ps, with its pressure corrected to DFT's, to 45% of their starting temperature, and then to 300 K in a few ps. VASP, in r²SCAN at one k-point, without spin, then relaxed each glass's atoms and volume at 0 K. So fast a quench leaves more disorder than a real glass has, and the composition may really crystallise or unmix.", "caution": "Some of these results are doubtful; see the notes after them.", "cell": "Number 1 of 6. One cell's values scatter about the glass's.", "atoms_in_the_cell": {"Ca": 27, "Cu": 8, "Hf": 23, "Zr": 41}, "structure": {"method": "A learned potential's quench, relaxed in r²SCAN by VASP.", "cubic_cell_side_angstrom": 13.871, "positions_angstrom": {"Ca": [[3.31, 8.79, 6.41], [6.27, 6.56, 7.4], [3.22, 1.08, 8.41], [6.31, 5.19, 13.01], [9.02, 4.76, 9.6], [13.69, 7.98, 4.82], [10.25, 6.69, 6.32], [7.61, 1.56, 8.71], [2.15, 5.33, 7.08], [13.57, 8.0, 8.67], [3.33, 7.7, 10.19], [8.95, 12.08, 8.75], [2.08, 11.42, 8.59], [5.44, 0.72, 11.43], [6.36, 8.53, 12.03], [10.76, 7.58, 2.83], [10.24, 10.75, 0.68], [5.37, 11.01, 9.62], [8.74, 2.17, 12.37], [9.52, 7.01, 13.19], [7.98, 12.11, 12.35], [13.3, 9.23, 0.56], [5.27, 3.03, 5.76], [5.54, 12.96, 6.67], [8.99, 8.5, 9.22], [4.61, 4.06, 9.86], [11.66, 9.65, 11.22]], "Cu": [[9.08, 0.65, 6.49], [7.78, 7.83, 4.97], [12.31, 6.66, 13.63], [10.82, 4.15, 13.06], [11.44, 10.13, 8.19], [3.48, 0.31, 5.07], [10.39, 13.65, 13.63], [7.82, 9.2, 0.6]], "Hf": [[7.77, 5.11, 4.52], [8.44, 12.43, 4.92], [0.58, 7.1, 12.12], [6.43, 11.51, 1.36], [8.6, 4.25, 1.5], [1.45, 10.23, 11.54], [2.12, 2.44, 11.58], [9.58, 3.2, 6.33], [5.26, 7.05, 4.01], [5.78, 13.47, 3.46], [7.56, 6.93, 2.15], [2.29, 11.82, 5.2], [10.99, 0.07, 11.05], [2.74, 5.22, 12.42], [10.3, 2.04, 1.42], [5.83, 4.46, 2.43], [12.19, 4.52, 7.91], [0.41, 13.81, 6.96], [0.0, 4.19, 12.96], [12.5, 1.6, 13.27], [2.69, 8.46, 3.0], [0.76, 4.75, 10.17], [11.18, 12.82, 6.59]], "Zr": [[12.75, 12.19, 9.25], [3.66, 6.14, 1.31], [8.23, 9.9, 3.34], [0.51, 10.88, 3.01], [2.75, 5.23, 3.86], [1.34, 0.8, 0.17], [3.9, 1.95, 2.79], [12.06, 4.75, 1.47], [9.96, 9.97, 5.98], [10.57, 0.75, 4.16], [6.58, 1.69, 1.22], [0.43, 2.66, 8.03], [13.38, 10.92, 6.39], [11.89, 3.15, 10.66], [1.65, 2.32, 4.99], [11.23, 11.2, 3.96], [0.72, 6.43, 1.66], [5.26, 8.77, 1.36], [4.07, 2.93, 0.01], [3.64, 11.53, 2.37], [12.47, 13.2, 1.46], [13.04, 2.06, 2.56], [4.34, 11.06, 12.9], [11.27, 1.52, 8.33], [13.23, 12.47, 12.41], [2.44, 13.19, 11.64], [4.35, 13.73, 0.5], [10.55, 4.11, 3.84], [5.38, 10.22, 4.13], [1.71, 11.63, 0.18], [13.65, 4.69, 4.47], [13.21, 13.19, 4.38], [2.7, 8.6, 13.69], [8.66, 13.36, 1.99], [7.96, 2.03, 3.73], [7.15, 9.96, 6.45], [1.48, 3.53, 1.72], [13.79, 0.87, 10.49], [12.52, 2.26, 5.74], [11.93, 5.9, 11.07], [1.64, 13.82, 2.93]]}}, "density": {"method": "The volume that VASP's r²SCAN gave after the learned potential's quench.", "known_error": "Against 31 measured amorphous metals it was 3% high on average, and its root-mean-square error in a change was 9%.", "g_per_cm3": 5.87}, "resistivity": {"method": "Calculated by the Kubo–Greenwood formula, in r²SCAN without spin, by our plane-wave PAW DFT code, at 500 eV on a shifted 3×3×3 mesh. The formula's delta function is broadened to a half-width of 0.1 eV at 1/e of its height. The conductivity is averaged over the axes. The structure is VASP's relaxed one, with no thermal motion, so the temperature enters only by the Fermi function. Spin–orbit coupling, localisation beyond the cell, and a real sample's impurities, voids and surfaces are left out.", "known_error": "It narrowly missed our bar on 93 measured amorphous metals with under 40% of Mn, Fe and Co. It was about 10% low on average, and the root-mean-square error of the logarithm was 26% (32% among films), against 53% for one constant. By a split made afterwards, the 71 that are based on transition metals give 21% against 28%, with 83% of clearly different pairs in the right order, where our bar is 85%. All ten that measure over 300 µΩ cm came out at 0.4 to 0.7 of that. Only one of the 93 held nitrogen, and none was a boride or phosphide of an early transition metal.", "at_300_k_microohm_cm": 190.0, "at_other_broadenings_microohm_cm": {"0.05 eV": 199.0, "0.2 eV": 190.0, "0.4 eV": 190.0}, "notes_on_the_results": {"cautions": ["Among the checked alloys that were calculated at 100 to 200 µΩ cm, one constant did as well as this method (22%), so a small difference from another such alloy may not be real."]}}, "density_of_states": {"method": "Our sums over the same levels, in r²SCAN without spin, by our plane-wave PAW DFT code, each broadened by exp(−x²/s²) with s = 0.15 eV, and counting both spins.", "known_error": "It wasn't checked against measurements. A measured Sommerfeld coefficient is larger than the bare one, by the electrons' coupling to vibrations and spins.", "at_the_fermi_level_per_ev_and_atom": 1.1}, "notes_on_the_results": {"caution": ["Some or all of this alloy's cells have partly unmixed, into domains about as wide as a cell. So the values can depend on the cell's size, and needn't be a uniform glass's."]}, "run_times": ["r²SCAN ground state and Kubo–Greenwood sums in our DFT code (99 atoms): 759 s on 16 vCPUs (AMD EPYC)."]}